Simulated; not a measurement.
{"formula": "La6Sn2CN", "space_group": "Fm-3m", "property": "orbital make-up of the electronic states", "method": {"name": "r²SCAN, with Löwdin's projections of the states", "program": "our DFT code", "known_error": "In our tests on 61 crystals, our DFT code and VASP agreed within 0.05 eV on a centre and 1 point on a share nine times in ten, but another choice of orbitals often changes a share by 10 to 60% of itself, and typically moves a centre by 0.1 eV, or by 0.3 for an early metal's d and 0.7 for a metal's p."}, "notes": ["Our DFT code projects the states on free atoms' orbitals, made orthogonal by Löwdin's method, and our own script averages over energy, so counts and shares are approximate.", "A shell's centre is the mean energy of the middle 80% of its filled states, over all its element's atoms, and its marks are the means around their 10% and 90% points. Its count includes its share of the bonds, so a formally empty shell has one too.", "What a shell has below the lowest energy that is counted, as in the 2s bands of N, O and F, is left out, so its count can be short.", "Energies are from the Fermi level, and states are counted down to −12 eV, or −17 for Sn 5s. A shell may have gaps between its marks, so its centre is a mean and needn't be a level. Weight in a distant band can pull a mark far out, and the centre too.", "Densities of states are of both spins, and are converged to about 5%, except beside narrow peaks and in dips. Those at the Fermi level are averaged over about 0.1 eV, so beside a steep edge they take in its tail.", "The rest of the states lies in shells that aren't named, such as most elements' outer s, or in no orbital, as between the atoms. Most metals' empty p shells aren't projected on, so their neighbours' counts and shares take in part of that weight.", "The d shell of La is wide enough to take in part of the neighbours' states, so its weight in the filled states and at the Fermi level can be too high.", "The f shell of La is empty in the free atom, so its count is mixed in from other states, and its weight in the filled states and at the Fermi level depends much on the projection.", "These states are calculated without spin–orbit coupling, which would split Sn 5p."], "values": {"filled_shells": {"La 5d": {"electrons_per_atom": 1.9, "centre_eV": -1.95, "lower_mark_eV": -5.4, "upper_mark_eV": -0.3}, "La 4f": {"electrons_per_atom": 0.2, "centre_eV": -1.74, "lower_mark_eV": -4.2, "upper_mark_eV": -0.3}, "Sn 5s": {"electrons_per_atom": 1.4, "centre_eV": -7.18, "lower_mark_eV": -7.4, "upper_mark_eV": -7.0}, "Sn 5p": {"electrons_per_atom": 3.0, "centre_eV": -1.9, "lower_mark_eV": -2.7, "upper_mark_eV": -1.3}, "C 2p": {"electrons_per_atom": 3.0, "centre_eV": -1.8, "lower_mark_eV": -3.4, "upper_mark_eV": -1.2}, "N 2p": {"electrons_per_atom": 3.9, "centre_eV": -3.17, "lower_mark_eV": -3.8, "upper_mark_eV": -1.5}}, "states_at_the_fermi_level_per_eV_per_atom": 0.56, "mean_states_per_eV_per_atom_in_ranges_from_the_fermi_level": {"−1.5 to 0 eV": 0.49, "−0.3 to 0 eV": 0.5, "0 to 0.3 eV": 0.62, "0 to 1.5 eV": 1.03}, "shares_at_the_fermi_level_percent": {"La 5d": 77, "La 4f": 10, "Sn 5p": 6, "C 2p": 1, "N 2p": 1, "the rest": 4}, "states_at_the_fermi_level_per_eV_per_atom_of_its_element": {"La 5d": 0.72, "La 4f": 0.093, "Sn 5s": 0.009, "Sn 5p": 0.17, "C 2p": 0.082, "N 2p": 0.07}}, "structure": {"cell": {"a": 10.33}, "sites": [["La", "24e", 0.2508, 0, 0], ["Sn", "8c", 0.25, 0.25, 0.25], ["C", "4a", 0, 0, 0], ["N", "4b", 0.5, 0.5, 0.5]], "relaxed_in": "r²SCAN", "starting_structure": "a calculated one from the Alexandria database"}, "ground_state": {"method": "r²SCAN", "program": "our DFT code", "energy_above_hull_meV_per_atom": 0, "magnetic_order": "none"}, "notes_on_the_results": {"notes": ["Within 1.5 eV of the Fermi level the density of states, per eV and atom and averaged over about 0.1 eV, is highest (1.69) at +1.05 eV. Within 1.5 eV of the Fermi level it is lowest (0.11) at −0.90 eV."]}, "run_times": {"this_property": ["Our DFT code, r²SCAN single point with density of states (10 atoms, 6×6×6 k-mesh, 11×11×11 k-mesh for the density of states): 39 s on 4 vCPUs (AMD EPYC)."]}}